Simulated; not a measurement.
{"subject": "a clean grain boundary", "material": "HfO2 (monoclinic)", "boundary": "(-201) twin boundary", "method": "Plane-wave PAW DFT in our DFT code, at 0 K, without vibrations or spin–orbit coupling. The cell is a periodic bicrystal of 144 atoms, with two equivalent boundaries about 15 Å apart. r²SCAN relaxed its atoms (to 0.01 eV/Å, from a shaken start in place of the program's test for saddles) and its third vector, with the other two held at r²SCAN's bulk lattice. The boundary's energy is the bicrystal's excess over the perfect crystal, on the same k-points in the plane. The work of separation is the energy to part one boundary into two faces in the same repeat, so it has no plastic work and no larger reconstruction. The faces are as the cut leaves them, and may keep part of the boundary. r²SCAN relaxed the faces on a coarser mesh, and their energy is on the bicrystal's. The values in HSE06 and PBEsol are single points on r²SCAN's structures, scaled evenly to each method's own bulk volume. The bicrystal's mesh has 8 k-points (6 in HSE06), a Gaussian smearing of 0.01 eV is extrapolated to none, and the smooth cutoff's middle is 540 eV in r²SCAN, 510 eV in HSE06 and 510 eV in PBEsol. The search for lower electronic states was on for these energies.", "search": "Potentials only proposed the structures. 2,895 trials, many with annealing, varied the grains' slide and the boundary's number of atoms, in one coincidence cell alone, at the crystal's own composition. Most ran on the learned potential NEP89, and the learned potential PET-MAD ranked the best. The first two searches, which were independent, ended on the same energy. r²SCAN relaxed 3 candidates, and this is the lowest that ended soundly, or the simplest within 0.003 J/m² plus 0.7% of it. The cut is the weakest that the potential found among 65 flat and wavy ones.", "lab_check": "Too few measurements could be compared to pass or fail our energies of oxides' boundaries. The mean error of r²SCAN was 0.83 J/m² for 2 loosely measured polycrystals, MgO and Al₂O₃ (45% of their size). Two or three ordered boundaries stood for each.", "our_tests": "These are of samples from all our crystals. Of 62 boundaries searched again, about three times as long and from other seeds, 4 fell by 3 to 5% in energy and no other by over 1%. In 30, grains 1.7 times as thick changed the energy by 1.3% on average (at most 6.5%), and the excess volume by 0.03 Å (10% of its mean). Relaxing 13 again, with no symmetry and the program's own tolerances and test for saddles, left 12 within 0.5%, while one grain of the other transformed. On six, VASP's r²SCAN was within 3% of our DFT code's in the work of separation, and in the energy within 4%, or 0.003 J/m² for a twin of 0.02.", "doubts": ["Its work of separation is an upper bound, as a larger repeat or a further search may find a weaker cut."], "geometry": {"relation": "The upper grain is the lower one turned by 180° about the boundary's normal.", "disorientation_deg": 180, "lower_grain's_directions": {"x": "[010]", "y": "[-10-2]"}, "r²SCAN_lattice_constants_A": [5.113, 5.182, 5.295], "r²SCAN_beta_deg": 99.5, "space_group": "P2₁/c", "in_series": ["twins by 180° about the boundary's normal"]}, "boundary_energy_J_m2": {"r²SCAN": 1.54, "HSE06": 1.493, "PBEsol": 1.52}, "work_of_separation_J_m2": {"r²SCAN": 2.08, "HSE06": 1.87, "PBEsol": 1.87}, "agreement": "The methods agree on the sign of the boundary's energy, and span 3% of r²SCAN's value. The methods agree on the sign of the work of separation, and span 10% of r²SCAN's value.", "r²SCAN_form": {"about": "A bond joins unlike atoms within 2.81 Å, so any between like atoms go uncounted. An atom is disturbed if its nearest shells, of twelve or more atoms, lie, as a root mean square, over a tenth of the shortest bond from their places in either grain. A hole's radius is the distance from its middle to the nearest nucleus. Counts are for one boundary.", "excess_volume_A3_per_A2": 0.6, "repeat_in_coincidence_cells": 1, "repeat's_area_A2": 56.9, "the_boundary's_plane_is": "no mirror or glide plane", "disturbed_atoms_per_nm2": 56.3, "net_bonds_missing_per_nm2": 10.5, "bonds_cut_in_separation_per_nm2": 14.1, "shortest_distances_A": {"bicrystal": {"Hf–Hf": 3.16, "Hf–O": 2.01, "O–O": 2.45}, "bulk": {"Hf–Hf": 3.31, "Hf–O": 2.04, "O–O": 2.53}}, "roomiest_hole's_radius_A": {"bicrystal": 2.25, "bulk": 2.03}}, "r²SCAN_sites": {"about": "The 12 most disturbed of the boundary's unlike sites, and then the bulk's. The bulk's charges and moments are each element's mean.", "columns": ["element", "height_over_the_boundary_A", "in_each_repeat", "bonds", "shortest_bond_A", "mean_bond_A", "voronoi_volume_A3", "bader_charge_e"], "rows": [["O", 0.11, 2, 3, 2.09, 2.13, 15.4, -1.37], ["Hf", 0.06, 2, 6, 2.08, 2.14, 10.2, 2.74], ["Hf", 1.35, 2, 6, 2.03, 2.09, 9.4, 2.71], ["O", 0.23, 2, 3, 2.03, 2.12, 15.4, -1.35], ["O", 1.42, 2, 3, 2.09, 2.11, 14.5, -1.36], ["O", 2.7, 2, 3, 2.03, 2.07, 12.3, -1.35], ["O", 1.68, 2, 4, 2.23, 2.31, 14.4, -1.42], ["Hf", 2.57, 2, 6, 2.01, 2.1, 10.1, 2.73], ["O", 1.31, 2, 3, 2.09, 2.14, 14.6, -1.36], ["O", 1.41, 2, 3, 2.06, 2.09, 14.4, -1.34], ["O", 2.57, 2, 3, 2.06, 2.1, 14.3, -1.37], ["Hf", 1.76, 2, 7, 2.09, 2.17, 9.6, 2.7], ["Hf", "bulk", null, 7, 2.04, 2.15, 9.2, 2.73], ["O", "bulk", null, 4, 2.14, 2.2, 12.2, -1.36], ["O", "bulk", null, 3, 2.04, 2.08, 13.2, -1.36]]}, "band_edges_eV": {"about": "The bicrystal's levels are of its sampled k-points alone, which can miss their extremes by tenths of an eV, and a level within about 0.05 eV of an edge can't be told from it. The grains' edges are the perfect crystal's, aligned by the potentials at the atoms in their middles, and where the grains differ, the edge nearer to midgap is taken, and their offset alone narrows the cell's gap. A level beyond its edge, or a gap wider than the crystal's, comes from that sampling or the thin grains, and means only that no level was found in the gap there.", "r²SCAN": {"gap": 4.52, "the_perfect_crystal's_gap": 4.59, "highest_filled_level_over_the_valence_edge": 0.02, "lowest_empty_level_over_the_conduction_edge": 0.01, "upper_grain's_edges_over_the_lower's": -0.05}, "HSE06": {"gap": 5.63, "the_perfect_crystal's_gap": 5.71, "highest_filled_level_over_the_valence_edge": 0.02, "lowest_empty_level_over_the_conduction_edge": -0.01, "upper_grain's_edges_over_the_lower's": -0.06}, "PBEsol": {"gap": 3.99, "the_perfect_crystal's_gap": 3.97, "highest_filled_level_over_the_valence_edge": 0.01, "lowest_empty_level_over_the_conduction_edge": 0.08, "upper_grain's_edges_over_the_lower's": -0.05}}, "r²SCAN_other_forms": [{"repeat_in_coincidence_cells": 1, "boundary_energy_J_m2": 1.572, "excess_volume_A3_per_A2": 0.54}, {"repeat_in_coincidence_cells": 1, "boundary_energy_J_m2": 1.605, "excess_volume_A3_per_A2": 0.54}], "r²SCAN_structure": {"about": "The relaxed bicrystal, in Cartesian Å. One boundary lies at z = 15.20, and the other at about -1.", "cell": [[5.182, 0.0, 0.0], [0.0, 10.976, 0.0], [0.433, -4.698, 30.391]], "atoms": ["O 3.60 1.27 0.09", "Hf 2.68 10.34 0.13", "O 1.06 2.68 0.20", "O 1.53 8.53 0.20", "O 3.77 6.36 0.47", "Hf 0.20 4.59 0.54", "O 4.28 9.87 1.35", "Hf 5.07 7.93 1.36", "O 1.04 6.26 1.49", "O 1.59 0.25 1.58", "Hf 2.41 2.21 1.68", "O 3.88 3.81 1.84", "O 1.38 3.98 2.32", "Hf 2.79 5.70 2.48", "O 3.49 7.63 2.71", "O 0.84 8.76 2.94", "Hf 0.16 -0.18 2.97", "O 3.91 1.39 3.07", "O 1.26 1.73 3.53", "Hf 4.99 3.30 3.71", "O 4.34 5.30 3.84", "O 1.79 6.39 4.14", "Hf 2.40 8.44 4.23", "O 3.82 10.02 4.35", "O 1.31 -0.59 4.75", "Hf 2.78 0.95 4.92", "O 3.44 2.97 5.02", "O 0.84 4.05 5.29", "Hf 0.21 6.10 5.39", "O 3.94 7.67 5.60", "O 1.26 8.03 6.00", "Hf 4.97 9.57 6.16", "O 4.33 0.63 6.25", "O 1.75 1.71 6.50", "Hf 2.38 3.76 6.60", "O 3.85 5.31 6.79", "O 1.34 5.66 7.19", "Hf 2.80 7.21 7.38", "O 3.43 9.27 7.48", "O 0.85 -0.63 7.73", "Hf 0.21 1.40 7.82", "O 3.92 2.95 7.98", "O 1.24 3.31 8.38", "Hf 4.97 4.87 8.59", "O 4.34 6.93 8.69", "O 1.75 8.01 8.96", "Hf 2.40 -0.95 9.06", "O 3.87 0.59 9.23", "O 1.36 0.95 9.63", "Hf 2.79 2.53 9.76", "O 3.40 4.59 9.84", "O 0.84 5.67 10.15", "Hf 0.20 7.67 10.27", "O 3.93 9.25 10.45", "O 1.27 -1.39 10.91", "Hf 5.02 0.18 11.02", "O 4.34 2.21 11.04", "O 1.69 3.34 11.27", "Hf 2.40 5.28 11.50", "O 3.80 7.00 11.66", "O 1.30 7.16 12.14", "Hf 2.77 8.77 12.30", "O 3.59 -0.25 12.40", "O 4.15 4.72 12.49", "Hf 5.29 3.04 12.62", "O 0.91 1.10 12.63", "Hf 4.98 6.39 13.44", "O 1.42 4.61 13.51", "O 3.65 2.45 13.78", "O 4.12 8.29 13.79", "Hf 2.50 0.64 13.85", "O 1.58 -1.27 13.89", "O 0.98 7.21 14.97", "O 4.09 5.34 15.09", "Hf 2.74 3.75 15.14", "Hf 5.25 -1.73 15.25", "O 3.90 -0.14 15.30", "O 1.83 1.73 15.43", "O 1.23 4.22 16.50", "Hf 0.31 6.13 16.54", "O 3.87 2.81 16.61", "O 4.34 7.93 16.61", "O 1.39 -0.87 16.88", "Hf 3.01 0.90 16.96", "O 1.90 6.59 17.76", "Hf 2.70 -2.45 17.77", "O 3.84 -0.77 17.90", "O 4.39 5.24 17.99", "Hf 5.22 3.28 18.09", "O 1.51 1.67 18.25", "O 4.19 1.51 18.73", "Hf 0.41 -0.21 18.89", "O 1.11 -2.14 19.11", "O 3.64 7.70 19.35", "Hf 2.97 5.66 19.38", "O 1.54 4.09 19.49", "O 4.06 3.76 19.94", "Hf 2.62 2.19 20.13", "O 1.98 0.19 20.24", "O 4.60 -0.89 20.55", "Hf 5.20 -2.96 20.63", "O 1.44 6.43 20.76", "O 4.11 6.07 21.16", "Hf 0.40 4.53 21.34", "O 1.06 2.51 21.43", "O 3.65 1.45 21.72", "Hf 3.02 -0.60 21.80", "O 1.56 -2.17 21.99", "O 4.05 -2.53 22.38", "Hf 2.60 6.88 22.57", "O 1.96 4.83 22.65", "O 4.56 3.77 22.94", "Hf 5.22 1.74 23.03", "O 1.50 0.20 23.21", "O 4.17 -0.15 23.61", "Hf 0.41 -1.74 23.74", "O 1.01 7.16 23.82", "O 3.64 6.09 24.13", "Hf 3.00 4.09 24.24", "O 1.55 2.52 24.43", "O 4.08 2.19 24.88", "Hf 2.65 0.62 25.00", "O 1.97 -1.42 25.03", "O 4.51 -2.55 25.26", "Hf 5.20 6.49 25.48", "O 1.42 4.77 25.64", "O 4.11 4.60 26.12", "Hf 0.40 3.00 26.28", "O 1.22 1.04 26.38", "O 1.77 -3.93 26.47", "Hf 2.92 -2.25 26.60", "O 3.71 -0.31 26.61", "Hf 2.60 5.38 27.41", "O 4.22 -3.83 27.49", "O 1.28 -1.66 27.76", "O 1.74 3.47 27.76", "Hf 5.31 0.15 27.83", "O 4.39 2.06 27.87", "O 3.79 4.55 28.95", "O 1.72 6.42 29.07", "Hf 5.55 -2.96 29.12", "Hf 2.88 2.53 29.23", "O 1.52 0.93 29.28", "O 4.64 -0.93 29.40"]}, "run_times": ["search for the boundary's low forms, on the learned potential NEP89 (in LAMMPS) and the learned potential PET-MAD, 2 runs: 1,584 to 1,632 s each on 16 vCPUs (Intel Xeon).", "r²SCAN relaxation of the bulk, in our DFT code (12 atoms): 27 s on 16 vCPUs (AMD EPYC).", "r²SCAN relaxation of one form of the boundary, with single points of it and of the perfect crystal, in our DFT code, 3 runs (144 to 156 atoms): 144 to 197 s each on 16 vCPUs (AMD EPYC).", "r²SCAN single points of the bicrystal and the perfect crystal, in our DFT code, 3 runs (144 to 156 atoms): 454 to 2,784 s each on 16 vCPUs (AMD EPYC, Intel Xeon).", "search for the weakest cut, on the learned potential PET-MAD (144 atoms): 165 s on 16 vCPUs (Intel Xeon).", "r²SCAN relaxation and single point of the cleaved cell, in our DFT code (144 atoms): 676 s on 16 vCPUs (AMD EPYC).", "HSE06 relaxation of the bulk, in our DFT code (12 atoms): 187 s on 16 vCPUs (AMD EPYC).", "HSE06 single points of the bicrystal and the perfect crystal, in our DFT code (144 atoms): 131 s on one H100.", "HSE06 single point of the cleaved cell, in our DFT code (144 atoms): 118 s on one H100.", "PBEsol relaxation of the bulk, in our DFT code (12 atoms): 27 s on 16 vCPUs (AMD EPYC).", "PBEsol single points of the bicrystal and the perfect crystal, in our DFT code (144 atoms): 864 s on 16 vCPUs (Intel Xeon).", "PBEsol single point of the cleaved cell, in our DFT code (144 atoms): 243 s on 16 vCPUs (AMD EPYC)."]}